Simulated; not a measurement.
{"formula": "Sr2Np2O7", "space_group": "P2_1/m", "property": "phonon spectrum", "method": {"name": "harmonic phonons by finite displacements in r²SCAN", "program": "The DFT code for the forces and phonopy 4.13 for the interpolation, with our own scripts for the force constants and sums", "known_error": "In our tests of r²SCAN on magnetic insulators, mostly with a U, the highest optical frequency at Γ, without any longitudinal shift, was typically 1% from the measured one and at worst 35% (17 crystals), and the entropy, which lacks the spins' part, up to 22% too low (4)."}, "notes": ["The force constants are from frozen waves at 8 distinct wavevectors, on a superlattice that is at least 13 Å across.", "The LO–TO splitting is from Born charges and ε∞ found by perturbation theory with PBEsol+U, on the crystal as relaxed in PBEsol+U, with a U of 4 eV on Np, so the longitudinal modes and the highest frequency are less sure than the rest.", "The optical frequencies at Γ are without the shift of the longitudinal modes.", "The sums over the modes are given whether or not the crystal survives to each temperature, and leave out anharmonicity, thermal expansion and the spins' part.", "An instability between the calculated wavevectors could be missed, as could a weak one to a uniform strain.", "The Debye temperature is that of a Debye spectrum with the same mean frequency, and can lie far from the usual one, which rests on the sound waves.", "The dispersion's lines are in the reciprocal axes of the conventional cell, and run from Γ up to the wave that doubles the primitive cell. A point with * is interpolated, which is least sure for the lowest branches, and can make a real mode imaginary. At ζ = 0 the longitudinal modes have their shift for that direction.", "Wavevectors q are in the reciprocal axes of the conventional cell.", "The vibrations are calculated without spin–orbit coupling, which can shift them with such heavy atoms.", "We haven't tested the vibrations of any compound of Np, Pu, Am or Cm against measurement.", "The remaining notes are on the crystal's structure and ground state.", "A partly filled 5f shell has several states in r²SCAN, and a calculation can end in one that is up to 0.1 eV per atom above the lowest, with another gap and another ranking of the magnetic orders.", "The ground state's moments on neptunium are the spins alone, without the orbital moments that spin–orbit coupling brings. The real moments on neptunium, and their order, may be quite different, or they may vanish.", "r²SCAN puts the filled 5f levels of neptunium too high and the empty ones too low, so the real gap may be much wider than r²SCAN's, as it was by 1.5 to 2 eV in our tests of three dioxides.", "With spin–orbit coupling a gap in r²SCAN is usually too narrow, so it needn't be nearer the real one than the gap without.", "r²SCAN can choose the wrong magnetic order, or give one to a crystal that really has none."], "caution": "The crystal's structure or ground state is in some doubt; see the notes after the results.", "values": {"has_imaginary_modes": false, "highest_frequency_cm-1": 737, "optical_frequencies_at_gamma_cm-1": [57, 80, 83, 87, 92, 98, 100, 112, 115, 121, 122, 127, 136, 144, 147, 151, 153, 158, 168, 182, 185, 185, 190, 195, 202, 212, 236, 247, 256, 273, 280, 286, 294, 298, 299, 311, 311, 316, 321, 323, 324, 328, 338, 345, 359, 361, 374, 389, 391, 407, 408, 463, 476, 498, 504, 542, 564, 580, 596, 652, 654, 685, 685], "highest_longitudinal_frequency_at_gamma_cm-1": 722, "frequencies_at_zone_boundary_cm-1": {"q = (1/2, 0, 1/2)": [45, 69, 72, 80, 82, 85, 87, 96, 98, 101, 102, 112, 113, 124, 127, 132, 139, 143, 143, 151, 170, 170, 172, 175, 183, 186, 194, 214, 216, 220, 243, 260, 270, 272, 279, 292, 293, 295, 316, 318, 324, 325, 325, 328, 338, 338, 341, 346, 347, 372, 384, 398, 409, 438, 452, 463, 465, 507, 589, 599, 607, 648, 666, 679, 680, 680], "q = (0, 1/2, 0)": [47, 47, 60, 60, 78, 78, 90, 90, 108, 108, 113, 113, 124, 124, 135, 135, 142, 142, 146, 146, 164, 164, 178, 178, 186, 186, 218, 218, 222, 222, 250, 250, 278, 278, 288, 288, 311, 311, 317, 317, 318, 318, 327, 327, 339, 339, 354, 354, 359, 359, 391, 391, 435, 435, 470, 470, 539, 539, 553, 553, 591, 591, 662, 662, 677, 677], "q = (0, 0, 1/2)": [52, 55, 59, 63, 66, 84, 95, 103, 103, 115, 119, 122, 124, 124, 127, 131, 132, 140, 140, 147, 148, 166, 169, 174, 176, 191, 200, 211, 218, 225, 243, 269, 272, 276, 279, 294, 299, 300, 304, 315, 315, 320, 325, 326, 334, 352, 352, 354, 369, 379, 387, 396, 408, 451, 471, 488, 494, 507, 575, 588, 610, 614, 627, 673, 680, 680], "q = (1/2, 0, 0)": [55, 65, 66, 71, 84, 87, 92, 93, 94, 100, 106, 108, 109, 119, 124, 128, 133, 144, 154, 165, 169, 170, 173, 178, 180, 181, 194, 212, 219, 231, 252, 258, 268, 276, 278, 282, 300, 302, 305, 309, 322, 324, 328, 328, 331, 332, 340, 349, 379, 379, 394, 399, 408, 408, 446, 457, 465, 505, 586, 600, 614, 637, 663, 683, 684, 737], "q = (1/2, 1/2, 0)": [59, 59, 68, 68, 83, 83, 92, 92, 101, 101, 115, 115, 117, 117, 139, 139, 144, 144, 156, 156, 160, 160, 164, 164, 179, 179, 219, 219, 224, 224, 245, 245, 275, 275, 284, 284, 302, 302, 312, 312, 320, 320, 329, 329, 335, 335, 351, 351, 362, 362, 397, 397, 426, 426, 441, 441, 478, 478, 582, 582, 643, 643, 673, 673, 695, 695], "q = (0, 1/2, 1/2)": [64, 64, 79, 79, 80, 80, 88, 88, 96, 96, 125, 125, 125, 125, 131, 131, 139, 139, 150, 150, 156, 156, 165, 165, 189, 189, 201, 201, 223, 223, 240, 240, 282, 282, 289, 289, 306, 306, 311, 311, 316, 316, 333, 333, 339, 339, 355, 355, 373, 373, 389, 389, 434, 434, 476, 476, 500, 500, 579, 579, 613, 613, 643, 643, 685, 685], "q = (1/2, 1/2, 1/2)": [65, 65, 75, 75, 81, 81, 82, 82, 97, 97, 111, 111, 120, 120, 135, 135, 145, 145, 154, 154, 161, 161, 171, 171, 187, 187, 207, 207, 221, 221, 242, 242, 278, 278, 287, 287, 300, 300, 311, 311, 323, 323, 333, 333, 339, 339, 348, 348, 372, 372, 385, 385, 414, 414, 461, 461, 475, 475, 611, 611, 618, 618, 666, 666, 680, 680]}, "dispersion_cm-1": {"(ζ, 0, 0)": {"ζ = 0": [0, 0, 0, 57, 80, 83, 90, 92, 98, 100, 115, 117, 122, 122, 127, 136, 147, 150, 151, 156, 168, 172, 184, 185, 185, 195, 200, 202, 212, 236, 247, 256, 273, 280, 286, 294, 298, 299, 311, 311, 317, 321, 323, 324, 328, 338, 345, 361, 362, 374, 391, 391, 407, 408, 463, 476, 498, 504, 564, 580, 595, 648, 654, 685, 685, 723], "ζ = 1/4*": [38, 40, 59, 60, 71, 86, 89, 96, 104, 106, 109, 112, 115, 119, 122, 123, 140, 155, 157, 157, 168, 173, 177, 180, 182, 192, 195, 206, 214, 234, 249, 257, 274, 274, 282, 285, 301, 302, 307, 309, 320, 322, 326, 329, 329, 333, 343, 352, 374, 377, 389, 399, 407, 409, 453, 471, 473, 505, 583, 586, 605, 643, 659, 684, 685, 731], "ζ = 1/2": [55, 65, 66, 71, 84, 87, 92, 93, 94, 100, 106, 108, 109, 119, 124, 128, 133, 144, 154, 165, 169, 170, 173, 178, 180, 181, 194, 212, 219, 231, 252, 258, 268, 276, 278, 282, 300, 302, 305, 309, 322, 324, 328, 328, 331, 332, 340, 349, 379, 379, 394, 399, 408, 408, 446, 457, 465, 505, 586, 600, 614, 637, 663, 683, 684, 737]}, "(0, ζ, 0)": {"ζ = 0": [0, 0, 0, 69, 80, 87, 92, 94, 98, 101, 112, 115, 121, 123, 132, 136, 144, 147, 151, 153, 158, 168, 182, 185, 185, 190, 200, 212, 222, 235, 247, 255, 273, 280, 286, 298, 299, 311, 311, 317, 320, 323, 324, 328, 332, 339, 345, 359, 361, 374, 389, 391, 407, 463, 476, 480, 498, 542, 560, 579, 580, 596, 652, 654, 685, 685], "ζ = 1/4*": [25, 30, 48, 63, 85, 85, 87, 90, 91, 109, 113, 119, 122, 125, 135, 135, 140, 142, 151, 153, 154, 172, 175, 183, 186, 188, 205, 216, 227, 229, 241, 261, 273, 277, 286, 295, 305, 312, 312, 317, 319, 321, 322, 335, 335, 336, 348, 359, 360, 366, 391, 392, 415, 454, 468, 477, 516, 545, 554, 568, 586, 594, 655, 659, 681, 682], "ζ = 1/2": [47, 47, 60, 60, 78, 78, 90, 90, 108, 108, 113, 113, 124, 124, 135, 135, 142, 142, 146, 146, 164, 164, 178, 178, 186, 186, 218, 218, 222, 222, 250, 250, 278, 278, 288, 288, 311, 311, 317, 317, 318, 318, 327, 327, 339, 339, 354, 354, 359, 359, 391, 391, 435, 435, 470, 470, 539, 539, 553, 553, 591, 591, 662, 662, 677, 677]}, "(0, 0, ζ)": {"ζ = 0": [0, 0, 0, 57, 80, 83, 87, 92, 98, 100, 114, 115, 122, 122, 127, 136, 146, 147, 151, 155, 160, 168, 182, 185, 185, 191, 195, 202, 212, 237, 247, 256, 273, 280, 286, 294, 298, 300, 311, 316, 318, 321, 323, 328, 338, 345, 359, 361, 374, 384, 391, 407, 408, 426, 463, 498, 502, 504, 564, 579, 580, 630, 654, 661, 685, 685], "ζ = 1/4*": [30, 33, 68, 68, 73, 79, 82, 95, 98, 106, 108, 113, 122, 124, 128, 133, 141, 146, 151, 154, 160, 166, 176, 178, 181, 190, 197, 209, 211, 223, 255, 256, 276, 281, 283, 288, 297, 302, 305, 312, 319, 322, 326, 327, 338, 343, 356, 365, 375, 380, 381, 393, 418, 440, 465, 493, 499, 505, 570, 583, 591, 627, 640, 665, 683, 685], "ζ = 1/2": [52, 55, 59, 63, 66, 84, 95, 103, 103, 115, 119, 122, 124, 124, 127, 131, 132, 140, 140, 147, 148, 166, 169, 174, 176, 191, 200, 211, 218, 225, 243, 269, 272, 276, 279, 294, 299, 300, 304, 315, 315, 320, 325, 326, 334, 352, 352, 354, 369, 379, 387, 396, 408, 451, 471, 488, 494, 507, 575, 588, 610, 614, 627, 673, 680, 680]}}, "density_of_states": {"bin_width_cm-1": 40, "percent_of_modes": [0, 6, 13, 11, 9, 6, 5, 11, 11, 6, 3, 4, 3, 0, 3, 3, 3, 3, 0]}, "mean_frequency_cm-1": 287, "mean_frequency_by_element_cm-1": {"Sr": 139, "Np": 147, "O": 369}, "debye_temperature_of_the_mean_frequency_K": 550, "widest_gap_cm-1": 0, "zero_point_energy_meV_per_atom": 53.3, "vibrational_free_energy_meV_per_atom": {"50 K": 53, "100 K": 51, "200 K": 38, "298 K": 17, "600 K": -87, "1000 K": -281}, "vibrational_entropy_J_per_K_mol_atoms": {"50 K": 2.1, "100 K": 7.1, "200 K": 16.8, "298 K": 24.5, "600 K": 40.2, "1000 K": 52.5}, "isochoric_heat_capacity_J_per_K_mol_atoms": {"50 K": 4.4, "100 K": 10.4, "200 K": 17.5, "298 K": 20.7, "600 K": 23.7, "1000 K": 24.5}, "isochoric_specific_heat_at_298_K_J_per_g_K": 0.299, "mean_on_site_force_constant_N_per_m": {"Sr": 116, "Np": 497, "O": 152}, "rms_displacement_along_one_axis_at_298_K_Å": {"Sr": 0.084, "Np": 0.063, "O": 0.096}, "rms_displacement_along_one_axis_at_0_K_Å": {"Sr": 0.04, "Np": 0.026, "O": 0.061}, "rms_displacement_by_axis_at_298_K_Å": {"Sr": {"a": 0.09, "b": 0.081, "c": 0.079}, "Np": {"a": 0.061, "b": 0.068, "c": 0.059}, "O": {"a": 0.095, "b": 0.098, "c": 0.092}}}, "structure": {"cell": {"a": 6.566, "b": 8.005, "c": 6.935, "beta": 110.72}, "sites": [["Sr", "2a", 0, 0, 0], ["Sr", "2e", 0.0151, 0.25, 0.4837], ["Np", "2d", 0.5, 0, 0.5], ["Np", "2e", 0.4881, 0.25, 0.9652], ["O", "2e", 0.172, 0.25, 0.8668], ["O", "2e", 0.4348, 0.25, 0.6061], ["O", "2e", 0.8112, 0.25, 0.0879], ["O", "4f", 0.1762, 0.522, 0.3974], ["O", "4f", 0.4572, 0.0459, 0.1725]], "relaxed_in": "r²SCAN", "starting_structure": "a guess, made by putting other elements into another crystal's structure, and relaxing or resizing it with learned potentials"}, "ground_state": {"method": "r²SCAN", "program": "dft", "energy_above_hull_meV_per_atom": 0, "magnetic_order": "antiferromagnetic"}, "notes_on_the_results": {"notes": ["The zone's boundary is listed only where a wave doubles the cell. The softest mode there has 59% of its kinetic energy on Np, 28% on Sr and 13% on O.", "The spectrum has no gap wider than 6 cm⁻¹.", "The forces are those of its calculated antiferromagnetic order at 0 K.", "The remaining notes are on the crystal's structure and ground state.", "The ground state's band edges weren't searched for again with spin–orbit coupling, so its gap with that may be too wide."]}, "run_times": {"this_property": ["r²SCAN single point, 173 runs (spin-polarised): from 5.6 min (44 atoms, 96 k-points) to 2.0 h (88 atoms, 48 k-points) on 16 vCPUs, summing to 146 h.", "PBEsol+U single point, 4 runs (44 atoms, spin-polarised): from 57 s to 4.5 min (both of those: 18 k-points) on 16 vCPUs (Intel Xeon), summing to 10 min.", "PBEsol+U search for the lowest filling of the orbitals (44 atoms, 4 k-points, spin-polarised, light settings): 16 min on 4 vCPUs (Intel Xeon).", "PBEsol+U relaxation (44 atoms, 18 k-points, spin-polarised, 7 steps): 4.5 min on 16 vCPUs (Intel Xeon).", "PBEsol+U single point with band energies, 2 runs (44 atoms, 75 k-points, spin-polarised): 79 s (bands at 19 k-points) and 5.7 min (bands at 70 k-points) on 16 vCPUs.", "PBEsol+U DFPT permittivity and Born charges with their ground state (44 atoms, 24 k-points, 96-point k-mesh for the field's response in a reduced basis, spin-polarised): 18 min on 32 vCPUs (Intel Xeon).", "phonopy, phonon spectrum and thermal properties from given force constants (22 atoms): 5 s on 4 vCPUs (AMD EPYC).", "phonopy, phonon density of states from given force constants (22 atoms): 3 s on 4 vCPUs (AMD EPYC).", "phonopy, phonon dispersion from given force constants (22 atoms): 2 s on 4 vCPUs (AMD EPYC).", "Together these used 2357 vCPU-hours."]}}